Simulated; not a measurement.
{"material": "perovskite SrHfO₃ with 1 In for Hf and 1 F for O in 8 formula units, in the lowest arrangement found, stress-free", "wanted": "its permittivity, soft modes and gap, as a capacitor's dielectric", "series": ["perovskite SrMO₃ with 1 In for M and 1 F for O in 8 formula units, in the lowest arrangement found, stress-free: M changes", "perovskite SrHfO₃ with 1 M for Hf and 1 F for O in 8 formula units, in the lowest arrangement found, stress-free: M changes", "perovskite SrHfO₃ with 1 In for Hf in 8 formula units, made neutral, in the lowest arrangement found, stress-free: what makes it neutral changes", "perovskite AHfO₃ with 1 In for Hf and 1 F for O in 8 formula units, in the lowest arrangement found, stress-free: A changes"], "method": "Plane-wave PAW DFT in VASP 6.6.1 (a patched build, r10), at 0 K and without spin, in a neutral periodic cell, Sr₈Hf₇InO₂₃F. It has a cutoff of 600 eV, mostly the GW potentials, a correction for Pulay stress, and 8 k-points, moved a quarter of a step off Γ. The learned potential PET-MAD relaxed all 3 distinct arrangements of the added and missing atoms. It then searched for distortions from 40 shaken starts, and PBEsol relaxed its lowest 3 minima and went on from the lowest. Each functional relaxed the atoms and the lattice itself, and went on downhill wherever a vibration at Γ was unstable, alone or with a strain, whose stiffness was taken from the learned potential. So only distortions with this cell's period were tried. Force constants are by central differences: along all 117 directions in PBEsol, and along the soft and polar ones (20 in r²SCAN+rVV10 and 22 in the LDA) in the others, with PBEsol's between the rest. Optical permittivities and Born charges are by perturbation theory, which VASP doesn't have for meta-GGAs. So each permittivity that is labelled r²SCAN+rVV10 has that functional's structure and forces, but PBEsol's optical part and Born charges on that structure. For fields of 1 MV/cm, the atoms are relaxed at fixed strain under the field's forces on their zero-field Born charges, with the symmetry that the field leaves. Gaps are on a finer mesh through Γ. A hybrid's is for the r²SCAN+rVV10 structure, as PBEsol's gap there plus the hybrid's change from it on a coarse mesh. The dielectric-dependent hybrid is PBE0 with its share of exact exchange set to 1 over PBEsol's mean optical permittivity there.", "definitions": "Permittivities are relative and at fixed strain, for one domain with classical ions at 0 K, and have no part from moving walls, hopping defects or carriers. a, b and c are the conventional axes of the ideal perovskite structure, as this cell deforms them. Where it shears them, values along a, b and c are along the three perpendicular directions that lie nearest to them. A mean is a third of the trace. A numerical range is for every force constant being 0.1 eV/Å² stiffer or softer, and a permittivity is given as over a value where a direction that carries a dipole is too flat to resolve. The permittivity between two fields is the change in electric displacement over the change in field, each applied to the relaxed cell. An axis's soft mode is the lowest transverse vibration that gives at least a tenth of the ions' permittivity along it, or else the one that gives most. Where several give about a tenth, a slight change in the forces can change which that is. A negative frequency is an imaginary one. A polar distortion is one that allows a polarisation which the ions on their ideal sites wouldn't, and may be only a dopant's off-centring. Shifts are from the nearest ideal sites, less the anions' mean shift. Their polarisation has no part from the electrons, and includes that of the atoms that move around a dopant or vacancy, which isn't ferroelectricity. Space groups hold within 0.012 Å, and coordinations are Hoppe's effective ones. A cell's framework is the bonds of the cations on Hf's sites, up to 1.3 times each one's mean length. The cell counts as its phase while it keeps most of the ideal framework's bonds, gains few others, and keeps roughly its shape, so it may be tilted, distorted, or rebuilt around a dopant.", "known_errors": ["Against measurements, where the first method is judged by marks that were set beforehand. In these checks alone, a cell with any polar distortion counts as having a 1/ε of 0, since none of the measured crystals is ferroelectric.", "1/ε of zirconates, hafnates, scandates and like perovskites at room temperature, in r²SCAN+rVV10, PBEsol and the LDA: 22 values are off by a mean 10%, 13% and 11%, or with signs −2.5%, −8% and −2.3% (mark 20%). That passes.", "1/ε between undoped oxides or their axes, in r²SCAN+rVV10, PBEsol and the LDA: 20 changes are off by 23%, 24% and 26% of their mean size (mark 50%); the sign is right in 20, 20 and 20 of 20 (mark 80%). That passes. Scored again afterwards, with each polar cell's own permittivity: 20 changes are off by 24%, 26% and 26% of their mean size; the sign is right in 20, 19 and 20 of 20.", "1/ε with doping or alloying, in rutile, perovskites and MgO, where Al in rutile has only a sign, in r²SCAN+rVV10, PBEsol and the LDA: 7 changes are off by 132%, 122% and 136% of their mean size (mark 50%); the sign is right in 8, 5 and 7 of 10 (mark 80%). That misses. Scored again afterwards, with each polar cell's own permittivity: 7 changes are off by 62%, 72% and 63% of their mean size; the sign is right in 8, 6 and 7 of 10.", "The permittivity in a field has no check against measurements for such oxides.", "Undoped oxides' soft modes at room temperature, in r²SCAN+rVV10, PBEsol and the LDA: 11 values are off by a mean 17%, 27% and 15%, or with signs −14%, −27% and −9% (mark 15%). That misses.", "Undoped oxides' lattice constants at room temperature, in r²SCAN+rVV10, PBEsol and the LDA: 12 values are off by a mean 0.2%, 0.3% and 1.2%, or with signs −0.2%, −0.3% and −1.2% (mark 0.5%). That passes.", "Undoped oxides' optical permittivity, which for the first method is PBEsol's on its structure, in r²SCAN+rVV10, PBEsol and the LDA: 7 values are off by a mean 15%, 16% and 15%, or with signs 15%, 16% and 15% (mark 10%). That misses.", "Undoped oxides' gaps, mostly optical ones, in HSE06, the dielectric-dependent hybrid, r²SCAN+rVV10, PBEsol and the LDA: 18 values are off by a mean 8%, 6%, 29%, 42% and 40%, or with signs −2.6%, 3.0%, −29%, −42% and −40% (mark 10%); 11 changes are off by 38%, 20%, 38%, 48% and 43% of their mean size (mark 50%); the sign is right in 10, 11, 10, 9 and 10 of 11 (mark 80%). That passes.", "A ferroelectric cell's permittivity is that of one frozen domain. So a dopant or strain that makes it more polar can lower it here, and yet raise it at room temperature, by bringing the Curie point nearer. No such permittivity has a check against measurements.", "A finer k-mesh moved a soft mode's force constant by up to 0.1 eV/Å² in rutile, anatase and SrTiO₃, which is about 3% of a permittivity of 100, and 30% of one of 1,000. Equivalent axes can differ by as much. Four cases were repeated whole on finer meshes, which moved their gaps by under 1%.", "In the first 63 repeats in Quantum ESPRESSO, with other potentials, PBEsol's 1/ε differed by a median 3%. Soft crystals differed more: KTaO₃'s permittivity was about 330 here and 2,500 there, and BaO's 109 and 75.", "A doped cell is one arrangement, and not an average over them. So the arrangement, and the cell's shape, can decide the sign of a change, and of a trend with the share.", "The learned potential slightly favours polar forms. Of the first 135 cells that were searched again from another seed, two ended lower, by 1 and 4 meV per formula unit. "], "static_permittivity_along_a_b_c": {"r²SCAN+rVV10": [23.7, 26.5, 23.6], "PBEsol": [25.3, 29.4, 25.0], "LDA": [23.5, 27.1, 23.3]}, "mean_static_permittivity": {"r²SCAN+rVV10": 24.6, "PBEsol": 26.6, "LDA": 24.6}, "principal_static_permittivities": {"r²SCAN+rVV10": [21.9, 25.4, 26.5], "PBEsol": [23.6, 26.7, 29.4], "LDA": [22.1, 24.6, 27.1]}, "optical_permittivity_along_a_b_c": {"PBEsol on the r²SCAN+rVV10 structure": [4.35, 4.26, 4.35], "PBEsol": [4.35, 4.26, 4.35], "LDA": [4.37, 4.28, 4.37]}, "along b (the most polarisable axis in PBEsol)": {"static_permittivity's_numerical_range": {"r²SCAN+rVV10": [25.8, 27.1], "PBEsol": [28.6, 30.3], "LDA": [26.4, 27.8]}, "permittivity_between_fields_of_±1_MV_per_cm": {"r²SCAN+rVV10": 26.2, "PBEsol": 29.3, "LDA": 27.0}, "polarisation_gained_in_each_field_uC_per_cm2": {"r²SCAN+rVV10": [2.23, 2.24], "PBEsol": [2.51, 2.51], "LDA": [2.3, 2.3]}, "energy_stored_in_each_field_J_per_cm3": {"r²SCAN+rVV10": [1.1, 1.11], "PBEsol": [1.25, 1.25], "LDA": [1.15, 1.15]}}, "soft_mode_along_a_b_c_per_cm": {"r²SCAN+rVV10": [136, 131, 136], "PBEsol": [133, 125, 133], "LDA": [195, 131, 195]}, "its_share_of_the_ions'_permittivity": {"r²SCAN+rVV10": [0.11, 0.14, 0.11], "PBEsol": [0.11, 0.14, 0.11], "LDA": [0.1, 0.13, 0.08]}, "the_cell's_lowest_and_highest_optical_vibration_per_cm": {"PBEsol": [69, 800]}, "gap_eV": {"r²SCAN+rVV10": 4.55, "PBEsol": 4.0, "LDA": 3.94, "HSE06": 5.6, "dielectric-dependent hybrid": 6.19}, "dielectric-dependent_hybrid's_share_of_exact_exchange": 0.232, "space_group": {"r²SCAN+rVV10": "P1, with a polar distortion", "PBEsol": "P1, with a polar distortion", "LDA": "P1, with a polar distortion"}, "a_b_c_A": {"r²SCAN+rVV10": [4.08, 4.09, 4.08], "PBEsol": [4.077, 4.087, 4.077], "LDA": [4.042, 4.049, 4.042]}, "angles_deg": {"r²SCAN+rVV10": [90.1, 90.3, 90.0], "PBEsol": [90.1, 90.5, 90.0], "LDA": [90.1, 90.5, 90.0]}, "volume_per_formula_unit_A3": {"r²SCAN+rVV10": 68.08, "PBEsol": 67.93, "LDA": 66.14}, "mean_polar_shift_of_Hf_along_a_b_c_A": {"r²SCAN+rVV10": [0.005, 0.017, 0.001], "PBEsol": [0.005, 0.017, 0.001], "LDA": [0.005, 0.016, 0.001]}, "polarisation_of_the_ions'_shifts_by_formal_charges_uC_per_cm2": {"r²SCAN+rVV10": 1.4, "PBEsol": 1.4, "LDA": 1.4}, "mean_angle_at_the_anions_that_join_octahedra_deg": {"r²SCAN+rVV10": 156.5, "PBEsol": 155.5, "LDA": 154.7}, "what_explains_them_in_r²SCAN+rVV10": {"by_element": {"Sr": {"mean_bond_A": 2.672, "shortest_bond_A": 2.465, "coordination": 7.9, "largest_shift_A": 0.19, "mean_PBEsol_born_charge_along_a_b_c_e": [2.51, 2.49, 2.51]}, "Hf": {"mean_bond_A": 2.077, "shortest_bond_A": 1.946, "coordination": 6.0, "largest_shift_A": 0.11, "mean_PBEsol_born_charge_along_a_b_c_e": [5.61, 5.51, 5.63]}, "In": {"mean_bond_A": 2.131, "shortest_bond_A": 2.093, "coordination": 5.9, "largest_shift_A": 0.09, "mean_PBEsol_born_charge_along_a_b_c_e": [3.76, 3.2, 3.72]}, "O": {"largest_shift_A": 0.56, "mean_PBEsol_born_charge_along_a_b_c_e": [-2.69, -2.58, -2.69]}, "F": {"largest_shift_A": 0.53, "mean_PBEsol_born_charge_along_a_b_c_e": [-1.23, -2.3, -1.33]}}, "framework's_bonds": {"ideal": 48, "lost": 0, "new": 0}, "valence_edge": {"over_the_mean_potential_at_the_oxygen_cores_eV": 121.81, "elements'_shares": {"O": 0.86, "In": 0.09}}, "conduction_edge": {"over_the_mean_potential_at_the_oxygen_cores_eV": 126.36, "elements'_shares": {"Hf": 0.85, "Sr": 0.09, "O": 0.06}}}, "changes": {"from": "perovskite SrHfO₃, stress-free", "1000 over the mean static permittivity": {"r²SCAN+rVV10": 4.3, "PBEsol": 4.3, "LDA": 4.6, "methods_agree_on_the_sign": "yes"}, "the permittivity between fields of ±1 MV/cm along the most polarisable axis": {"r²SCAN+rVV10": -1.9, "PBEsol": -2.1, "LDA": -2.2, "methods_agree_on_the_sign": "yes"}, "the gap, in eV": {"r²SCAN+rVV10": -0.23, "PBEsol": -0.18, "LDA": -0.2, "HSE06": -0.26, "dielectric-dependent hybrid": -0.2, "methods_agree_on_the_sign": "yes"}}, "r²SCAN+rVV10_structure": {"cell_A": [[8.16, 0.0, -0.022], [0.0, 8.18, -0.004], [-0.022, -0.004, 8.16]], "fractional_positions": {"Sr": "0.0168 0.9959 0.9924; 0.0041 0.9978 0.4776; 0.9821 0.5021 0.0097; 0.9887 0.5032 0.5157; 0.5123 0.9970 0.9821; 0.5185 0.9982 0.4873; 0.4958 0.5028 0.0229; 0.4839 0.5055 0.5079", "Hf": "0.2497 0.2492 0.2501; 0.2537 0.2626 0.7533; 0.2495 0.7509 0.2499; 0.7497 0.2503 0.2493; 0.7497 0.2490 0.7496; 0.7498 0.7502 0.2493; 0.7498 0.7507 0.7495", "In": "0.2526 0.7398 0.7527", "O": "0.2765 0.2018 0.9987; 0.9994 0.2130 0.2202; 0.2743 0.0010 0.2985; 0.2204 0.2871 0.5020; 0.0019 0.2877 0.7800; 0.2793 0.7990 0.0042; 0.9986 0.7864 0.2188; 0.2238 0.4991 0.2040; 0.2166 0.7107 0.4963; 0.9964 0.7112 0.7830; 0.3079 0.4921 0.7856; 0.7189 0.2865 0.9994; 0.4995 0.2874 0.2795; 0.7104 0.0002 0.2234; 0.7799 0.2136 0.4995; 0.4982 0.2005 0.7209; 0.7842 0.0007 0.7901; 0.7175 0.7151 0.0001; 0.5003 0.7146 0.2807; 0.7900 0.5002 0.2756; 0.7816 0.7849 0.4987; 0.5037 0.7970 0.7171; 0.7194 0.4988 0.7086", "F": "0.1946 0.0063 0.7156"}}, "run_times": ["a search with the learned potential PET-MAD (40 atoms): 257 s on 16 vCPUs (AMD EPYC).", "PBEsol relaxation in VASP, 4 runs (40 atoms): 471 to 721 s each on 32 vCPUs (AMD EPYC, Intel Xeon).", "PBEsol forces on displaced atoms in VASP, 13 runs (40 atoms): 1,799 to 2,878 s each on 32 vCPUs (AMD EPYC, Intel Xeon).", "r²SCAN+rVV10 relaxation in VASP (40 atoms): 1,198 s on 32 vCPUs (Intel Xeon).", "PBEsol permittivity and Born charges by perturbation theory in VASP, 2 runs (40 atoms): 4,630 to 4,777 s each on 32 vCPUs (AMD EPYC).", "r²SCAN+rVV10 forces on displaced atoms in VASP, 8 runs (40 atoms): 922 to 1,603 s each on 32 vCPUs (AMD EPYC, Intel Xeon).", "r²SCAN+rVV10 relaxation under constant forces in VASP, 2 runs (40 atoms): 1,501 to 1,550 s each on 32 vCPUs (AMD EPYC, Intel Xeon).", "r²SCAN+rVV10 levels on a fine mesh in VASP (40 atoms): 820 s on 32 vCPUs (Intel Xeon).", "PBEsol relaxation under constant forces in VASP, 2 runs (40 atoms): 417 to 605 s each on 32 vCPUs (AMD EPYC).", "PBEsol levels on a fine mesh in VASP, 2 runs (40 atoms): 494 to 644 s each on 32 vCPUs (AMD EPYC, Intel Xeon).", "LDA relaxation in VASP (40 atoms): 548 s on 32 vCPUs (AMD EPYC).", "LDA forces on displaced atoms in VASP, 6 runs (40 atoms): 178 to 1,875 s each on 32 vCPUs (AMD EPYC, Intel Xeon).", "LDA permittivity and Born charges by perturbation theory in VASP (40 atoms): 6,737 s on 32 vCPUs (Intel Xeon).", "LDA relaxation under constant forces in VASP, 2 runs (40 atoms): 265 to 365 s each on 32 vCPUs (AMD EPYC, Intel Xeon).", "LDA levels on a fine mesh in VASP (40 atoms): 472 s on 32 vCPUs (Intel Xeon).", "HSE06 single point in VASP (40 atoms): 1,553 s on 32 vCPUs (Intel Xeon).", "dielectric-dependent hybrid single point in VASP (40 atoms): 1,654 s on 32 vCPUs (AMD EPYC)."]}